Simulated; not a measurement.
{"formula": "Rb2GeF6", "space_group": "P6_3mc", "property": "spin–orbit splittings at the band edges", "method": {"name": "r²SCAN with spin–orbit coupling", "program": "dft", "known_error": "In our tests on 11 semiconductors with no atom heavier than tellurium, r²SCAN's split-off energies were typically 5% under the measured ones (in Carrier and Wei, arXiv:cond-mat/0403409), while its gaps are usually too narrow, and its spin splittings have had only one test against measurement (Sakano et al., arXiv:1205.3005)."}, "notes": ["The bands, and so the gap, were made self-consistent with spin–orbit coupling, with no atom moved.", "The remaining notes are on the crystal's structure and ground state.", "The gap of a halide in r²SCAN is typically 25 to 35% too narrow, by our tests."], "structure": {"cell": {"a": 5.928, "c": 9.618}, "sites": [["Rb", "2a", 0, 0, 0], ["Rb", "2b", "1/3", "2/3", 0.2228], ["Ge", "2b", "1/3", "2/3", 0.8402], ["F", "6c", 0.1873, 0.8127, 0.7358], ["F", "6c", 0.4762, 0.5238, 0.9503]], "relaxed_in": "r²SCAN", "starting_structure": "a measured one from the Crystallography Open Database"}, "values": {"r²SCAN_gap_without_the_coupling_eV": 7.29, "r²SCAN_gap_with_the_coupling_eV": 7.28, "valence_top_at": "Γ", "conduction_bottom_at": "Γ", "valence_spin_splitting_meV": 0, "valence_spin_splitting_coefficient_α_eV_Å": "under 0.05", "conduction_spin_splitting_meV": 0, "conduction_spin_splitting_coefficient_α_eV_Å": "under 0.05"}, "ground_state": {"method": "r²SCAN", "program": "dft", "energy_above_hull_meV_per_atom": 0, "magnetic_order": "none"}, "notes_on_the_results": {"notes": ["Without the coupling, neither edge is a threefold level that lies clear of the other bands, so no split-off energy is given.", "Spins at the valence edge: the band's two branches lie within 1 meV of each other. Near Γ they have no splitting that is linear in k, or one with a coefficient under 0.05 eV Å.", "Spins at the conduction edge: the band's two branches lie within 1 meV of each other. Near Γ they have no splitting that is linear in k, or one with a coefficient under 0.05 eV Å."]}, "run_times": {"this_property": ["r²SCAN+SOC single point with band energies (18 atoms, 48 k-points, with a search for the band edges over many further k-points): 40 s on 16 vCPUs (AMD EPYC)."]}}